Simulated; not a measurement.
{"formula": "CaNiNb2N4", "space_group": "Cmcm", "property": "orbital make-up of the electronic states", "method": {"name": "r²SCAN, with Löwdin's projections of the states", "program": "our DFT code", "known_error": "In our tests on 61 crystals, our DFT code and VASP agreed within 0.05 eV on a centre and 1 point on a share nine times in ten, but another choice of orbitals often changes a share by 10 to 60% of itself, and typically moves a centre by 0.1 eV, or by 0.3 for an early metal's d and 0.7 for a metal's p."}, "notes": ["Our DFT code projects the states on free atoms' orbitals, made orthogonal by Löwdin's method, and our own script averages over energy, so counts and shares are approximate.", "A shell's centre is the mean energy of the middle 80% of its filled states, over all its element's atoms, and its marks are the means around their 10% and 90% points. Its count includes its share of the bonds, so a formally empty shell has one too.", "What a shell has below the lowest energy that is counted, as in the 2s bands of N, O and F, is left out, so its count can be short.", "Energies are from the Fermi level, and states are counted down to −12 eV. A shell may have gaps between its marks, so its centre is a mean and needn't be a level. Weight in a distant band can pull a mark far out, and the centre too.", "Densities of states are of both spins, and are converged to about 5%, except beside narrow peaks and in dips. Those at the Fermi level are averaged over about 0.1 eV, so beside a steep edge they take in its tail.", "The rest of the states lies in shells that aren't named, such as most elements' outer s, or in no orbital, as between the atoms. Most metals' empty p shells aren't projected on, so their neighbours' counts and shares take in part of that weight.", "The empty d shell of Ca is projected on for the shares, and not for the counts.", "The d shell of Ca is wide enough to take in part of the neighbours' states, so its weight at the Fermi level can be too high."], "caution": "The crystal's structure or ground state is in some doubt; see the notes after the results.", "values": {"filled_shells": {"Ni 3d": {"electrons_per_atom": 8.5, "centre_eV": -2.73, "lower_mark_eV": -5.5, "upper_mark_eV": -0.7}, "Nb 4d": {"electrons_per_atom": 3.2, "centre_eV": -4.51, "lower_mark_eV": -6.7, "upper_mark_eV": -1.1}, "N 2p": {"electrons_per_atom": 4.2, "centre_eV": -4.55, "lower_mark_eV": -6.5, "upper_mark_eV": -1.5}}, "states_at_the_fermi_level_per_eV_per_atom": 0.31, "mean_states_per_eV_per_atom_in_ranges_from_the_fermi_level": {"−1.5 to 0 eV": 0.47, "−0.3 to 0 eV": 0.25, "0 to 0.3 eV": 0.31, "0 to 1.5 eV": 0.29}, "shares_at_the_fermi_level_percent": {"Ni 3d": 39, "N 2p": 34, "Nb 4d": 21, "Ca 3d": 3, "the rest": 4}, "states_at_the_fermi_level_per_eV_per_atom_of_its_element": {"Ca 3d": 0.073, "Ni 3d": 0.98, "Nb 4d": 0.26, "N 2p": 0.21}}, "structure": {"cell": {"a": 3.131, "b": 10.568, "c": 10.774}, "sites": [["Ca", "4c", 0, 0.107, 0.25], ["Ni", "4c", 0, 0.8385, 0.25], ["Nb", "8f", 0, 0.3685, 0.0573], ["N", "4a", 0, 0, 0], ["N", "4c", 0, 0.4427, 0.25], ["N", "8f", 0, 0.2702, 0.6079]], "relaxed_in": "r²SCAN", "starting_structure": "a calculated one from the Alexandria database"}, "ground_state": {"method": "r²SCAN", "program": "our DFT code", "energy_above_hull_meV_per_atom": 53, "magnetic_order": "ferromagnetic", "kind_of_order_is_decided_in_this_method": false}, "notes_on_the_results": {"notes": ["Within 1.5 eV of the Fermi level the density of states, per eV and atom and averaged over about 0.1 eV, is highest (0.71) at −1.25 eV. It stays above half of that from −2.48 to −0.33 eV, which reaches beyond those 1.5 eV. Within 1.5 eV of the Fermi level it is lowest (0.077) at +0.60 eV.", "The remaining notes are on the crystal's structure and ground state.", "The magnetic order is undecided, since the lowest states are too close to rank with confidence. DFT often gives a metal weak moments that the real one lacks, so this one's may not be real."]}, "run_times": {"this_property": ["Our DFT code, r²SCAN single point with density of states, 6 runs (16 atoms, 2,904-point k-mesh for the density of states, spin-polarised): from 2.1 min (576 k-points) to 10 min (1,620 k-points) on 16 vCPUs, summing to 33 min.", "Of these, the runs added for the analysis of the shells (methods run: r²SCAN) used 5.3 vCPU-hours.", "Of these, the runs added for the analysis of the Fermi level (methods run: r²SCAN) used 3.5 vCPU-hours.", "A calculation may also rest on runs that weren't added for it."]}}